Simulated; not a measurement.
{"formula": "CuGaTe2", "space_group": "I-42d", "property": "core-level binding energy in X-ray photoemission", "of": {"line": "Te 3d5/2"}, "method": {"name": "HSE06 without the valence electrons' spin–orbit coupling, with a core electron taken out of one atom in a supercell of 64 atoms, and the valence electrons relaxed (ΔSCF)", "program": "dft", "known_error": "In our tests without moments, this calculation in HSE06 put 15 measured lines of elements past Ti too low by 0.4 to 2.8 eV, so only differences between one element's crystals should be set against measurements."}, "notes": ["The hole leaves the supercell charged. The DFT code adds 0.15 eV for its periodic images, with the electrons' permittivity of 11.5 that it gives in r²SCAN.", "Counted from the valence band's top, an energy tells as much of that top as of the atom's charge, and a spectrum that is counted from the Fermi level would lie higher.", "If the valence band's top is mainly of the p states of Te, spin–orbit coupling would raise it, and the energy with it, by tenths of an eV.", "The energies are the calculation's own, with no measured line to set their scale. In the supercell, the DFT code's search for a lower state of the electrons was off. Satellites, vibrations and surfaces are left out.", "The remaining notes are on the crystal's structure and ground state.", "r²SCAN+rVV10 puts Cu's and Ag's filled d levels too high, so such a compound's gap is typically 0.6 to 1.1 eV too narrow, and can close.", "With spin–orbit coupling a gap in r²SCAN+rVV10 is usually too narrow, so it needn't be nearer the real one than the gap without."], "caution": "The crystal's structure or ground state is in some doubt; see the notes after the results.", "structure": {"cell": {"a": 5.998, "c": 11.964}, "sites": [["Cu", "4a", 0, 0, 0], ["Ga", "4b", 0, 0, 0.5], ["Te", "8d", 0.2383, 0.25, 0.125]], "relaxed_in": "r²SCAN+rVV10", "starting_structure": "a calculated one from the Materials Project"}, "values": {"binding_energy_from_the_valence_band_top_eV": 569.73, "counted_from": "the valence band's top"}, "ground_state": {"method": "r²SCAN+rVV10", "program": "dft", "energy_above_hull_meV_per_atom": 0, "magnetic_order": "none"}, "notes_on_the_results": {"notes": ["The same calculation in plain r²SCAN gives 572.81 eV. Part of that difference is the core's own, and alike in all of the element's crystals.", "The remaining notes are on the crystal's structure and ground state.", "Learned potentials relaxed some other structures of this formula and put them higher, and DFT didn't calculate them, so one may still be lower."]}, "run_times": {"this_property": ["HSE06 single point (8 atoms, 72 k-points): 35 s on 16 vCPUs (AMD EPYC).", "r²SCAN DFPT permittivity and Born charges with their ground state (8 atoms, 147 k-points, 147-point k-mesh for the density and further k-points of its own for the field's response): 58 s on 16 vCPUs (Intel Xeon).", "pydefect, image-charge correction: 2 s on 4 vCPUs (AMD EPYC).", "HSE06 ΔSCF core-level binding energy from a ground state and a spin-polarised core-hole run (64 atoms, 9 k-points): 2.8 h on 32 vCPUs (Intel Xeon).", "r²SCAN+rVV10 single point (8 atoms, 72 k-points): 5 s on 4 vCPUs (AMD EPYC).", "r²SCAN single point (8 atoms, 72 k-points): 8 s on 4 vCPUs (AMD EPYC).", "r²SCAN ΔSCF core-level binding energy from a ground state and a spin-polarised core-hole run (64 atoms, 9 k-points): 8.0 min on 16 vCPUs (AMD EPYC).", "Together these used 93 vCPU-hours."]}}